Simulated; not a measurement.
{"formula": "Ti2Ru3As2", "space_group": "R3m", "property": "surface energy and band edges", "of": {"face": "(1 0 -1 1)", "terminations": ["half a plane of As, with Ru at 0.47 Å, Ti at 0.91 Å, Ru at 1.37 Å, As at 1.84 Å and Ru at 2.28 Å beneath it as cut", "half a plane of As, with Ti at 0.85 Å beneath it as cut"]}, "method": {"name": "r²SCAN on a slab, with HSE06 for the band edges that are marked so", "program": "dft", "known_error": "In our tests on ten faces, ionisation energies were on average 0.4 eV off in HSE06 and 0.8 in r²SCAN, and up to 1.1 and 1.7 too low (MgO), and seven faces' affinities 0.3 and 0.4 eV off on average, and up to 0.9 and 1.2; the surface energy is untested."}, "notes": ["The band edges given are the crystal's own.", "The surface stress is rough: in our test on one face of a metal, it went from 0.8 to 1.9 N/m with the mesh and the thickness.", "The cut leaves half of one plane on each side, and a face that ends in a whole plane can have very different values.", "The slab's two sides differ, so its energy and stress are their means, and any pair of numbers is in the order of the terminations.", "The slab is bare and stoichiometric. A learned potential (PET-OMat) chose its cut and starting positions, from which r²SCAN relaxed it, with its middle held. A reconstruction may have been missed."], "caution": "Some of these results are doubtful; see the notes after them.", "values": {"mean_surface_energy_J_per_m2": 2.06, "ionisation_energy_eV": [4.09, 3.67], "electron_affinity_eV": [3.52, 3.09], "ionisation_energy_hse06_eV": [4.2, 3.75], "electron_affinity_hse06_eV": [3.31, 2.86], "work_function_eV": [4.14, 3.71], "mean_tensile_surface_stress_averaged_over_directions_N_per_m": 2.0, "outer_atoms_move_out_from_slab_middle_A": [{"As": -0.1}, {"As": -0.08}]}, "structure": {"cell": {"a": 4.211, "c": 20.565}, "sites": [["Ti", "3a", 0, 0, 0], ["Ti", "3a", 0, 0, 0.4889], ["Ru", "3a", 0, 0, 0.1227], ["Ru", "3a", 0, 0, 0.6173], ["Ru", "3a", 0, 0, 0.8719], ["As", "3a", 0, 0, 0.2523], ["As", "3a", 0, 0, 0.7403]], "relaxed_in": "r²SCAN", "starting_structure": "a calculated one from the Open Quantum Materials Database", "slab": {"atoms": 84, "thickness_A": 21.5, "surface_cell": {"a": 7.27, "b": 8.42, "gamma": 73.2}}}, "ground_state": {"method": "r²SCAN", "program": "dft", "energy_above_hull_meV_per_atom": 29, "magnetic_order": "none"}, "notes_on_the_results": {"notes": ["The slab has no gap, because its faces have states of their own or charge passes between them. Moments or a larger reconstruction could open a gap and lower the energy.", "The band edges in HSE06 rest on its gap for the crystal, of 0.89 eV. In our tests on eight semiconductors of Ru or Ir, HSE06's gaps were 0.3 eV wider than measured on average, and r²SCAN's were the nearer in six.", "HSE06 was run on a mesh that is coarse for a slab with no gap, so its band edges are less sure.", "The cut breaks 15.3 Ru–As (2.52 to 2.67 Å), 13.6 Ti–Ru (2.52 to 2.64 Å) and 11.9 Ti–As (2.86 to 2.96 Å) bonds per nm², besides 6.8 Ru–Ru (2.92 to 2.97 Å) contacts, for the two new faces together.", "Another cut of this face gives 2.04 J/m², as the mean of its two sides.", "The remaining notes are on the crystal's structure and ground state.", "At its size, the gap in r²SCAN is typically 20 to 40% too narrow, by our tests, and can be under half the real one."]}, "run_times": {"this_property": ["The learned potential PET-OMat, first guess at the structure, which DFT may not use (7 atoms): 12 s on 4 vCPUs (AMD EPYC).", "The learned potential PET-OMat, screening and relaxations of candidate slabs, 3 runs (at most 128 atoms): from 54 s (1 face) to 3.6 min (14 faces) on 16 vCPUs (AMD EPYC), summing to 5.5 min.", "r²SCAN single point, 13 runs: from 8 s (14 atoms, 25 k-points, cell with vacuum) to 2.1 min (7 atoms, 1,976 k-points) on 4 vCPUs (AMD EPYC), summing to 10 min.", "r²SCAN single point, 22 runs: from 20 s (21 atoms, 169 k-points, cell with vacuum) to 5.7 min (84 atoms, 56 k-points, cell with vacuum) on 16 vCPUs, summing to 48 min.", "r²SCAN relaxation in a fixed cell (14 atoms, 36 k-points, cell with vacuum, 6 steps): 23 s on 4 vCPUs (AMD EPYC).", "r²SCAN relaxation in a fixed cell, 14 runs (cell with vacuum): from 16 s (14 atoms, 81 k-points, 4 steps) to 6.8 min (84 atoms, 25 k-points, 6 steps) on 16 vCPUs, summing to 29 min.", "HSE06 single point with band energies (7 atoms, 196 k-points, bands at 2 k-points): 53 s on 16 vCPUs (AMD EPYC).", "r²SCAN single point with band energies (7 atoms, 196 k-points, bands at 1 k-point): 8 s on 4 vCPUs (AMD EPYC).", "HSE06 single point, 5 runs (cell with vacuum): from 26 s (14 atoms, 25 k-points) to 7.0 min (56 atoms, 9 k-points) on 16 vCPUs, summing to 18 min.", "Together these used 28 vCPU-hours.", "These runs were for 5 cuts of its faces together."]}}